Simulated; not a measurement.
{"formula": "GaNbO4", "space_group": "C2/m", "property": "Seebeck coefficient against doping and temperature", "of": {"carriers": "holes"}, "method": {"name": "Boltzmann equation at a constant relaxation time, on HSE06's bands with spin–orbit coupling, as our own script fitted them to its levels and r²SCAN's", "program": "The DFT code and BoltzTraP2 26.3.1", "known_error": "In our only tests with gaps over 1 eV in r²SCAN, on three oxides and TiCoSb, whose gaps reach 2.2 eV, it fell short of all 14 measured coefficients, typically by a third."}, "notes": ["BoltzTraP2 interpolated the bands from 563 k-points that symmetry leaves distinct, and misses further points near the edges by about 2 meV.", "Each mass is that of one parabolic band with as many holes and the same conductivity or Seebeck coefficient.", "The values without an axis are for grains of all orientations side by side. In so low a symmetry the axes are the conductivity's principal ones, which are found anew at each doping and temperature.", "While one sign of carrier conducts, the coefficient depends on how the relaxation time changes with energy, and not on its length. The second set of values has scattering in proportion to the density of states, which in doped crystals missed measurements by more, nearly always falling short, and sometimes had the wrong sign.", "Doping only moves the Fermi level in the static crystal's bands, which is crude at 10²¹ per cm³. Phonon drag and polarons are left out, and whether the crystal can be so doped or so heated isn't calculated.", "The remaining notes are on the crystal's structure and ground state.", "In a wide-gap oxide of Ti, V, Nb, Ta, Mo or W, the gap in r²SCAN is typically 0 to 15% below the measured edge of absorption, by our tests."], "caution": "Some of these results are doubtful; see the notes after them.", "structure": {"cell": {"a": 12.491, "b": 3.795, "c": 6.622, "beta": 107.9}, "sites": [["Ga", "4i", 0.1976, 0, 0.316], ["Nb", "4i", 0.1035, 0, 0.7323], ["O", "4i", 0.0543, 0, 0.3649], ["O", "4i", 0.1379, 0, 0.0162], ["O", "4i", 0.259, 0, 0.6454], ["O", "4i", 0.3621, 0, 0.2979]], "relaxed_in": "r²SCAN", "starting_structure": "a measured one from the Crystallography Open Database"}, "values": {"net_doping_per_cm3": [1e+18, 1e+19, 1e+20, 1e+21], "seebeck_coefficient_microvolt_per_K": {"300 K": [745, 547, 348, 151], "600 K": [806, 608, 410, 213], "900 K": [844, 646, 447, 250]}, "seebeck_coefficient_with_scattering_by_density_of_states_microvolt_per_K": {"300 K": [738, 539, 341, 141], "600 K": [788, 590, 391, 192], "900 K": [818, 620, 421, 222]}, "seebeck_coefficient_by_axis_microvolt_per_K": {"best conducting": {"300 K": [746, 548, 349, 150], "600 K": [801, 603, 404, 206], "900 K": [834, 636, 438, 240]}, "second": {"300 K": [710, 512, 314, 132], "600 K": [861, 663, 466, 272], "900 K": [900, 702, 504, 305]}, "third": {"300 K": [780, 582, 384, 192], "600 K": [802, 604, 406, 214], "900 K": [868, 670, 473, 282]}}, "conductivity_over_relaxation_time_1e18_per_ohm_m_s": {"300 K": [0.0091, 0.091, 0.91, 8.7], "600 K": [0.0081, 0.081, 0.81, 7.8], "900 K": [0.0072, 0.072, 0.71, 6.9]}, "conductivity_over_relaxation_time_by_axis_1e18_per_ohm_m_s": {"best conducting": {"300 K": [0.024, 0.24, 2.4, 23], "600 K": [0.021, 0.21, 2.1, 20], "900 K": [0.018, 0.18, 1.8, 17]}, "second": {"300 K": [0.0023, 0.023, 0.22, 1.8], "600 K": [0.0021, 0.021, 0.21, 2.2], "900 K": [0.0024, 0.024, 0.24, 2.5]}, "third": {"300 K": [0.0014, 0.014, 0.14, 1.4], "600 K": [0.0015, 0.015, 0.15, 1.4], "900 K": [0.0014, 0.014, 0.14, 1.3]}}, "fermi_level_below_the_valence_band_top_eV": {"300 K": [-0.17, -0.11, -0.05, 0.02], "600 K": [-0.38, -0.27, -0.14, -0.01], "900 K": [-0.61, -0.44, -0.26, -0.07]}, "conductivity_mass_in_electron_masses": {"300 K": [3.1, 3.1, 3.1, 3.2], "600 K": [3.5, 3.5, 3.5, 3.6], "900 K": [3.9, 3.9, 3.9, 4.1]}, "seebeck_mass_in_electron_masses": {"300 K": [7.0, 7.0, 6.9, 6.2], "600 K": [5.6, 5.6, 5.6, 5.4], "900 K": [5.0, 5.0, 5.0, 4.9]}, "highest_power_factor_over_relaxation_time_1e10_W_per_m_K2_s": {"300 K": 20, "600 K": 35, "900 K": 43}, "doping_at_that_power_factor_per_cm3": {"300 K": 8e+20, "600 K": 1e+21, "900 K": 1e+21}, "seebeck_coefficient_at_that_power_factor_microvolt_per_K": {"300 K": 174, "600 K": 213, "900 K": 250}, "gap_of_these_bands_eV": 5.12}, "ground_state": {"method": "r²SCAN", "program": "dft", "energy_above_hull_meV_per_atom": 0, "magnetic_order": "none"}, "notes_on_the_results": {"notes": ["The bands are r²SCAN's, corrected by a fit to HSE06's own levels at 43 k-points. Near the edges the fit misses a point that is left out of it by about 3 meV, on average.", "The bands have a gap of 5.12 eV, against a gap of 4.05 eV in r²SCAN with spin–orbit coupling.", "Within 0.3 eV of their top, the valence bands have maxima at a point near k = (0.01, 0.53, 0.03) (2 valleys), at the zone-boundary point k = (0.5, 0.5, 0) (2 valleys, 0.06 eV lower), at a point near k = (1, 0.43, −0.5) (2 valleys, 0.10 eV lower) and at a point near k = (0.85, 0.46, −0.23) (4 valleys, 0.19 eV lower). Here k is in the reciprocal axes of the conventional cell. Valleys with a barrier of under 15 meV between them count as one.", "The highest power factor is sought among the dopings of 10¹⁷ to 10²¹ per cm³ that give the coefficient the carriers' own sign, and leave the Fermi level within 0.5 eV of the gap. At 600 and 900 K it is still rising at one of those limits.", "The remaining notes are on the crystal's structure and ground state.", "The crystal's relaxation began in space group C2 with 12 atoms in the primitive cell, and ended within 0.03 Å of the higher symmetry of space group C2/m."]}, "run_times": {"this_property": ["r²SCAN+SOC single point with band energies, 8 runs (12 atoms, 72 k-points): from 9 s (bands at 4 k-points) to 97 s (bands at 80 k-points) on 16 vCPUs, summing to 5.7 min.", "Gaussian-process model of a hybrid's correction to the bands, 3 runs: 3 s each on 4 vCPUs (AMD EPYC), summing to 9 s.", "HSE06+SOC single point with band energies, 2 runs (12 atoms, 36 k-points, light settings): 4.2 min (bands at 12 k-points) and 4.8 min (bands at 18 k-points) on 16 vCPUs (AMD EPYC).", "BoltzTraP2, band interpolation and Boltzmann transport (12 atoms, 13 bands, 563 irreducible k-points): 10 s on 4 vCPUs (AMD EPYC).", "BoltzTraP2, band interpolation and search for valleys (12 atoms, 13 bands, 563 irreducible k-points): 6 s on 4 vCPUs (AMD EPYC).", "Together these used 4.0 vCPU-hours."]}}